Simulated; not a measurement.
{"formula": "SrHgGeS4", "space_group": "Ama2", "property": "relaxed structure and formation energy", "method": {"name": "r²SCAN+rVV10", "program": "dft"}, "notes": ["A learned potential took the relaxation's first steps, and DFT finished it. No distortion of lower symmetry was looked for, except any that an order of spins or orbitals brings, so the crystal may be unstable against one.", "The values with spin–orbit coupling rest on a further run, with no atom moved. All the others leave it out.", "The hull is built from a list of measured and predicted phases of these elements, in the same method. Most of those were relaxed by a learned potential and then loosely by DFT, which in a few left the potential's cell as it was.", "A label such as S1 counts that element's sites, in the structure's order.", "Our list of phases has no other structure of this formula, so none was compared.", "The gap in r²SCAN+rVV10 is typically 20 to 30% too narrow, by our tests."], "values": {"formation_energy_eV_per_atom": -1.011, "energy_above_hull_meV_per_atom": 0, "cohesive_energy_eV_per_atom": 3.73, "band_gap_eV": 2.2, "gap_is_direct": true, "least_direct_gap_eV": 2.2, "density_g_per_cm3": 4.75, "volume_Å3_per_atom": 24.44, "magnetic_order": "none", "formation_energy_with_spin_orbit_eV_per_atom": -1.013, "band_gap_with_spin_orbit_eV": 2.18, "least_direct_gap_with_spin_orbit_eV": 2.18, "dimensions_of_bonding": 3, "is_polar": true, "nearest_neighbours_Å": {"Ge–S": 2.19, "Hg–S": 2.43, "Sr–S": 3.03}, "neighbours": {"Sr": "8 S at 3.03 to 3.18 Å", "Hg": "4 S (1 at 2.43, 2 at 2.63 and 1 at 2.74 Å) [HgS₄, with angles of 84, 93, 100 and 136°]", "Ge": "4 S (1 at 2.19, 2 at 2.23 and 1 at 2.25 Å) [GeS₄ tetrahedron, angles 105 to 118°]", "S1": "1 Ge at 2.25 Å, 1 Hg at 2.43 Å (Ge–S–Hg 102°) and 2 Sr at 3.03 Å", "S2": "1 Ge at 2.19 Å, 1 Hg at 2.74 Å (Ge–S–Hg 107°) and 2 Sr at 3.10 Å", "S3": "1 Ge at 2.23 Å, 1 Hg at 2.63 Å (Ge–S–Hg 82°) and 2 Sr at 3.16 and 3.18 Å"}, "shortest_distances_of_other_pairs_Å": {"Hg–Ge": 3.21, "Sr–Ge": 3.91}, "lowest_mixture_of_other_formulas": [{"formula": "Sr2GeS4", "space_group": "P2_1/m", "share_of_atoms": 0.5, "formation_energy_eV_per_atom": -1.655, "structure_is_from": "the Materials Project"}, {"formula": "HgS", "space_group": "P3_221", "share_of_atoms": 0.286, "formation_energy_eV_per_atom": -0.242, "structure_is_from": "the Materials Project"}, {"formula": "GeS2", "space_group": "I-42d", "share_of_atoms": 0.214, "formation_energy_eV_per_atom": -0.399, "structure_is_from": "the Materials Project"}], "energy_above_that_mixture_meV_per_atom": -29}, "structure": {"cell": {"a": 10.33, "b": 10.274, "c": 6.448}, "sites": [["Sr", "4a", 0, 0, 0], ["Hg", "4b", 0.25, 0.1718, 0.449], ["Ge", "4b", 0.25, 0.285, 0.9846], ["S", "4b", 0.25, 0.0962, 0.8065], ["S", "4b", 0.25, 0.4372, 0.7479], ["S", "8c", 0.0792, 0.2732, 0.1943]], "relaxed_in": "r²SCAN+rVV10", "before_relaxation": {"source": "a calculated one, made by putting other elements into a structure from the Materials Project or the Crystallography Open Database and relaxing it with the learned potential PET-OMat", "space_group": "Ama2", "cell": {"a": 10.593, "b": 10.488, "c": 6.488}, "sites": [["Sr", "4a", 0, 0, 0], ["Hg", "4b", 0.25, 0.1652, 0.448], ["Ge", "4b", 0.25, 0.2839, 0.9874], ["S", "4b", 0.25, 0.0961, 0.8106], ["S", "4b", 0.25, 0.4346, 0.7487], ["S", "8c", 0.0816, 0.2699, 0.198]]}}, "notes_on_the_results": {"notes": ["Through its 8 S, Sr shares edges with 2 Sr, 2 Hg and 2 Ge, and corners with 4 Sr, 4 Hg and 4 Ge. Through its 4 S, Hg shares edges with 2 Sr and 1 Ge, and corners with 4 Sr and 2 Ge. Through its 4 S, Ge shares edges with 2 Sr and 1 Hg, and corners with 4 Sr and 2 Hg.", "The formation energy is relative to fcc Sr (ferromagnetic in r²SCAN+rVV10, unlike the real metal; the moments lower that metal by about 8 meV per Sr atom), solid Hg, diamond Ge and orthorhombic S₈.", "The relaxed crystal is itself among the listed phases, one built by analogy with a form of SrHgGeSe₄.", "No moments survive from a start with parallel spins.", "The band gap is direct, at the zone-boundary point k = (0, 1, 0). Here k is in the reciprocal axes of the conventional cell."], "on_the_method": {"known_error": "On compounds with a large volume per atom in our tests, it missed measured formation enthalpies by 0.06 eV per atom and volumes by 1.7% on average. Its competing phases and elements may have used any of our builds. Put on one zero, their energies agreed within 0.13 meV per atom in nine of ten, but about one magnetic run in fifty ended in another state."}}, "run_times": {"relaxation_and_ground_state": ["The learned potential PET-MAD, first guess at the structure, which DFT may not use (14 atoms): 11 s on 4 vCPUs (AMD EPYC).", "r²SCAN+rVV10 single point, 3 runs (14 atoms): from 17 s (18 k-points) to 39 s (108 k-points) on 4 vCPUs (Intel Xeon), summing to 83 s.", "r²SCAN+rVV10 relaxation (14 atoms, 32 k-points, 6 steps): 10 s on 16 vCPUs (Intel Xeon).", "r²SCAN+rVV10 single point with band energies (14 atoms, 32 k-points, bands at 54 k-points): 9 s on 16 vCPUs (AMD EPYC).", "r²SCAN+rVV10 single point with band energies (14 atoms, 32 k-points, bands at 23 k-points): 38 s on 4 vCPUs (Intel Xeon).", "r²SCAN+rVV10+SOC single point with band energies (14 atoms, 18 k-points, bands at 10 k-points): 10 s on 16 vCPUs (AMD EPYC).", "Together these used 17 vCPU-minutes."]}}